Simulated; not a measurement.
{"formula": "LaIrAs2", "space_group": "R-3m", "property": "spin–orbit splittings at the band edges", "method": {"name": "r²SCAN with spin–orbit coupling", "program": "dft", "known_error": "In our tests on 11 semiconductors with no atom heavier than tellurium, r²SCAN's split-off energies were typically 5% under the measured ones (in Carrier and Wei, arXiv:cond-mat/0403409), while its gaps are usually too narrow, and its spin splittings have had only one test against measurement (Sakano et al., arXiv:1205.3005)."}, "notes": ["The bands, and so the gap, were made self-consistent with spin–orbit coupling, with no atom moved."], "caution": "The crystal's structure or ground state is in some doubt; see the notes after the results.", "structure": {"cell": {"a": 4.073, "c": 17.224}, "sites": [["La", "3a", 0, 0, 0], ["Ir", "3b", 0, 0, 0.5], ["As", "6c", 0, 0, 0.2266]], "relaxed_in": "r²SCAN", "starting_structure": "a calculated one from the Alexandria database"}, "values": {"r²SCAN_gap_without_the_coupling_eV": 0.09, "r²SCAN_gap_with_the_coupling_eV": 0.0}, "ground_state": {"method": "r²SCAN", "program": "dft", "energy_above_hull_meV_per_atom": 80, "magnetic_order": "none"}, "notes_on_the_results": {"notes": ["With the coupling any gap is under 0.05 eV in this functional, so there are no band edges to tell of.", "The remaining notes are on the crystal's structure and ground state.", "In r²SCAN, a gap as narrow as this crystal's is often half the real one, or less."]}, "run_times": {"this_property": ["r²SCAN+SOC single point with band energies (4 atoms, 196 k-points, with a search for the band edges over many further k-points): 4 s on 16 vCPUs (AMD EPYC)."]}}